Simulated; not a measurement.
{"formula": "Fr2TeO2F4", "space_group": "C2/m", "property": "spin–orbit splittings at the band edges", "method": {"name": "r²SCAN with spin–orbit coupling", "program": "dft", "known_error": "In our tests on 11 semiconductors with no atom heavier than tellurium, r²SCAN's split-off energies were typically 5% under the measured ones (in Carrier and Wei, arXiv:cond-mat/0403409), while its gaps are usually too narrow, and its spin splittings have had only one test against measurement (Sakano et al., arXiv:1205.3005)."}, "notes": ["The bands, and so the gap, were made self-consistent with spin–orbit coupling, with no atom moved.", "The crystal has an inversion, which with time reversal keeps every level twofold, so no band's spins are split.", "The remaining notes are on the crystal's structure and ground state.", "Nearly all the compounds of Fr from which the hull is built are copies of like elements' compounds, so a missing competing phase is likelier than usual.", "The gap in r²SCAN is typically 20 to 30% too narrow, by our tests."], "values": {"r²SCAN_gap_without_the_coupling_eV": 3.74, "r²SCAN_gap_with_the_coupling_eV": 3.72, "valence_top_at": "Γ", "conduction_bottom_at": "Γ", "valence_spin_splitting_meV": 0, "valence_spin_splitting_coefficient_α_eV_Å": 0, "conduction_spin_splitting_meV": 0, "conduction_spin_splitting_coefficient_α_eV_Å": 0}, "structure": {"cell": {"a": 11.179, "b": 6.45, "c": 5.135, "beta": 92.89}, "sites": [["Fr", "4i", 0.3239, 0, 0.6934], ["Te", "2a", 0, 0, 0], ["O", "4i", 0.1409, 0, 0.1872], ["F", "8j", 0.0622, 0.2193, 0.7799]], "relaxed_in": "r²SCAN", "starting_structure": "a guess, made by putting other elements into another crystal's structure, with its cell estimated from like compounds, by learned potentials and a fit to DFT's volumes"}, "ground_state": {"method": "r²SCAN", "program": "dft", "energy_above_hull_meV_per_atom": 0, "magnetic_order": "none"}, "notes_on_the_results": {"notes": ["Without the coupling, neither edge is a threefold level that lies clear of the other bands, so no split-off energy is given."]}, "run_times": {"this_property": ["r²SCAN+SOC single point with band energies (9 atoms, 48 k-points, with a search for the band edges over many further k-points): 67 s on 16 vCPUs (AMD EPYC)."]}}